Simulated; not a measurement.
{"formula": "LaYPd", "space_group": "P2_1/c", "property": "Bader charges", "method": {"name": "r²SCAN, with Bader's analysis of the density", "program": "our DFT code", "known_error": "In our tests on over 100 crystals, our DFT code's and VASP's mean charges of an element differed by 0.01 e in the median, and by about 0.3 e at most, in perchlorates, where our DFT code's match a calculation with all the electrons."}, "notes": ["A Bader charge is not an oxidation state: in a salt it's usually smaller, and in an alloy it also counts how the atoms share the space.", "Our own script averages the atoms' charges, and gives any maximum of the density on a bond between two like atoms of a non-metal or metalloid to those atoms.", "Electrons between the atoms, as in an electride, count as an atom's unless the density has a maximum there."], "structure": {"cell": {"a": 7.382, "b": 6.556, "c": 7.431, "beta": 107.71}, "sites": [["La", "4e", 0.1327, 0.1337, 0.3586], ["Y", "4e", 0.4254, 0.6666, 0.3016], ["Pd", "4e", 0.1846, 0.5846, 0.521]], "relaxed_in": "r²SCAN", "starting_structure": "a calculated one from the Alexandria database"}, "values": {"mean_charges_e": {"La": 1.0, "Y": 0.95, "Pd": -1.95}, "mean_basin_volumes_Å3": {"La": 28.5, "Y": 25.0, "Pd": 32.2}}, "ground_state": {"method": "r²SCAN", "program": "our DFT code", "energy_above_hull_meV_per_atom": 44, "magnetic_order": "none"}, "run_times": {"this_property": ["Our DFT code, r²SCAN single point with Bader charges (12 atoms, 288 k-points): 17 s on 16 vCPUs (AMD EPYC)."]}}